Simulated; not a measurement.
{"formula": "Pa2H2SeS", "space_group": "P-3m1", "property": "optical response and colour of a metal", "method": {"name": "r²SCAN", "program": "dft", "known_error": "In our tests on 21 metals, its reflectance near 633 nm missed the measured one by 4 percentage points in the median, but by 19 to 28 in copper, TiN and AuAl₂, and in an earlier test by 38 in VN."}, "notes": ["The spectrum is that of independent particles, without local fields or spin–orbit coupling. The free electrons' damping isn't calculated, but taken as 0.1 eV. The transitions between bands are smeared by 0.1 eV, and their lifetimes, which would smooth peaks and dips, are left out.", "A reflectance is a flat surface's at normal incidence, and the colour is that of its mirror reflection in daylight. They and ε are means over polarisations. The film is free-standing and has that mean ε, and the sunlight is AM1.5G. The sphere is far smaller than the wavelength, and a value for a range is a mean over photon energy.", "These are the figures of the magnetic order that is given, and can change much with that order. The plasma energy and colour can be far off if the moments are false. Correlation, which makes the electrons of a narrow f band heavier, is left out, so the real plasma energies are probably lower. r²SCAN misplaces the f levels of Pa, so the transitions from or to them are unreliable.", "The lowest plasmon is taken as the first energy at which ε₁ rises through zero with an ε₂ under 2, or under 5 if that zero is sharp. The strongest peak of energy loss can lie far higher. Over 8 eV ε₁ often grazes zero, so the plasmon can be many eV wide, and another zero could have counted. Its energy hasn't been tested against measurement.", "The remaining notes are on the crystal's structure and ground state.", "Few compounds of Pa have been made, so a missing competing phase is likelier than usual.", "A partly filled 5f shell has several states in r²SCAN, and a calculation can end in one that is up to 0.1 eV per atom above the lowest, with another gap and another ranking of the magnetic orders. In our tests, r²SCAN's volumes for metals with moments on uranium, plutonium or americium ran from 6% too small to 15% too large.", "The ground state's moments on protactinium are the spins alone, without the orbital moments that spin–orbit coupling brings. The real moments on protactinium, and their order, may be quite different, and in many such metals they vanish.", "DFT can miss strong correlation in the 5f bands of protactinium, so the real states at the Fermi level may be quite different.", "r²SCAN can give a metal moments that are too large, or that the real one lacks, and can choose the wrong order."], "caution": "The crystal's structure or ground state is in some doubt; see the notes after the results.", "values": {"unscreened_plasma_energy_of_free_electrons_eV": 1.83, "least_unscreened_plasma_energy_over_polarisations_eV": 1.09, "polarisation_of_plasmon_and_onset": "across c", "lowest_plasmon_eV": 18.26, "interband_onset_eV": null, "reflectance_percent": {"450 nm": 23, "550 nm": 28, "633 nm": 36, "650 nm": 40}, "permittivity_at_633_nm": {"ε1": 0.5, "ε2": 5.7}, "interband_ε2": {"0.5 eV": 44, "0.75 eV": 32, "1 eV": 23, "1.25 eV": 17, "1.5 eV": 15, "2 eV": 5.7, "3 eV": 3.9, "5 eV": 9.0}, "colour_CIELAB": {"L*": 61, "a*": 4, "b*": 10, "C*": 11}, "sunlight_absorbed_by_an_opaque_piece_percent": 57, "daylight_through_a_10_nm_film_percent": 55, "width_of_hyperbolic_range_eV": 0.0, "absorption_of_a_small_sphere_in_water_um2_per_um3": {"400 to 700 nm": 21, "700 to 1350 nm": 9.0}, "mean_interband_ε2_from_800_to_2500_nm": 25}, "structure": {"cell": {"a": 3.845, "c": 7.714}, "sites": [["Pa", "2d", "1/3", "2/3", 0.2681], ["H", "2d", "1/3", "2/3", 0.7451], ["Se", "1a", 0, 0, 0], ["S", "1b", 0, 0, 0.5]], "relaxed_in": "r²SCAN", "starting_structure": "a calculated one from the Alexandria database"}, "ground_state": {"method": "r²SCAN", "program": "dft", "energy_above_hull_meV_per_atom": 0, "magnetic_order": "antiferromagnetic", "kind_of_order_is_decided_in_this_method": false}, "notes_on_the_results": {"notes": ["The free electrons' plasma energy is 1.83 eV (2.1 across c and 1.1 along c). The plasmon is given for light polarised across c, where the crystal conducts best. That polarisation's ε₁ first rises through zero at 0.33 eV, but with an ε₂ of 46 that is too damped to count as a plasmon. The lowest zero that is sharp, or has little loss, is the plasmon at 18.26 eV.", "Up to 8 eV, the mean ε₂ of the transitions between bands has a local peak of 11 at 6.5 eV. For light polarised across c, the ε₂ of the transitions between bands is already over 1 at 0.3 eV, the lowest energy that is looked at, so no onset is given. A clear window, in which it stays under 1 just above the plasmon, is looked for only where the plasmon lies under 5 eV.", "At 633 nm, by axis, ε is −1.8 + 5.6i across c and 5.0 + 6.0i along c. Depending on the polarisation, it reflects 41% across c and 27% along c, a contrast of 14 points.", "Between 0.5 and 5 eV, a small sphere of it in water absorbs with its most prominent peak at 1.92 eV, where its cross-section for each volume is 27 μm² per μm³ and ε is −2.5 + 5.9i for the polarisation that absorbs most. The sphere's plasmon needs ε₁ near −3.5 and a small ε₂.", "From 1.53 eV to 2.09 eV, ε₁ is negative for one polarisation and positive for another, and that is the widest of several such stretches. But to count as hyperbolic it has to be larger in size than ε₂ in both, and no such range is 0.05 eV wide. Within that stretch it comes nearest at 1.87 eV, where ε is −3.7 + 6.4i across c and 3.5 + 6.4i along c.", "The remaining notes are on the crystal's structure and ground state.", "The magnetic order is undecided, since the lowest states are too close to rank with confidence.", "Spin–orbit coupling takes the ground state's density of states at the Fermi level from 0.63 to 0.84 per eV per atom. So large a change may come from a sharp peak, and is then unreliable."]}, "run_times": {"this_property": ["r²SCAN single point with independent-particle optics (12 atoms, 676 k-points, 108 empty bands, k·p interpolation between the k-points, spin-polarised): 32 min on 16 vCPUs (Intel Xeon)."]}}